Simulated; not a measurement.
{"formula": "GaSe2", "space_group": "P1", "property": "effective masses", "method": {"name": "r²SCAN+rVV10 without spin–orbit coupling or phonons, as the bare bands' conductivity masses, averaged over each edge's carriers at 300 K", "program": "The DFT code and BoltzTraP2 26.3.1", "known_error": "We have no test on bands as narrow as its holes', whose masses depend strongly on the functional, and whose real carriers often hop as small polarons, while in our tests the electrons' masses of 12 semiconductors were 8% off HSE06's."}, "notes": ["A carrier's mass is the harmonic mean over directions.", "The distance to the next band is the least at one k-point, among the states within 0.1 eV of the edge.", "Coordinates of k are in the reciprocal axes of the conventional cell.", "The remaining notes are on the crystal's structure and ground state.", "The gap in r²SCAN+rVV10 is typically 20 to 30% too narrow, by our tests."], "structure": {"cell": {"a": 3.733, "b": 5.963, "c": 7.395, "alpha": 74.61, "beta": 85.12, "gamma": 73.46}, "sites": [["Ga", "1a", 0, 0, 0], ["Ga", "1a", 0.4042, 0.018, 0.3603], ["Se", "1a", 0.03, 0.7507, 0.335], ["Se", "1a", 0.2912, 0.2963, 0.054], ["Se", "1a", 0.3507, 0.1966, 0.6148], ["Se", "1a", 0.6562, 0.8239, 0.8303]], "relaxed_in": "r²SCAN+rVV10", "starting_structure": "a calculated one from the Alexandria database"}, "values": {"electron_mass_mₑ": 0.79, "electron_masses_by_direction_mₑ": {"at 23° from [1−11]": 0.57, "at 21° from [110]": 0.74, "at 13° from [10−1]": 1.5}, "electron_mass_within_layers_mₑ": 0.93, "electron_density_of_states_mass_mₑ": 0.97, "effective_density_of_conduction_states_at_300_K_per_cm3": 2.4e+19, "conduction_bottom_at": "zone-boundary point k = (0.5, 0.5, 0.5)", "distance_to_the_next_conduction_band_eV": 0.63, "hole_mass_mₑ": 3.0, "hole_masses_by_direction_mₑ": {"at 5° from a": 1.2, "at 5° from the normal to the ac plane": 10, "at 5° from c": 19}, "hole_mass_within_layers_mₑ": 2.2, "hole_density_of_states_mass_mₑ": 8.8, "effective_density_of_valence_states_at_300_K_per_cm3": 6.5e+20, "valence_top_at": "near k = (0.04, −0.41, 0.08)", "distance_to_the_next_valence_band_eV": 0.32}, "ground_state": {"method": "r²SCAN+rVV10", "program": "dft", "energy_above_hull_meV_per_atom": 118, "magnetic_order": "none"}, "run_times": {"this_property": ["r²SCAN+rVV10 single point with band energies, 5 runs (6 atoms, 72 k-points): from 8 s (bands at 193 k-points) to 11 s (bands at 320 k-points) on 16 vCPUs (AMD EPYC), summing to 47 s.", "r²SCAN+rVV10 single point with band energies (6 atoms, 72 k-points, bands at 1 k-point): 10 s on 4 vCPUs (AMD EPYC).", "BoltzTraP2, band interpolation and Boltzmann transport (6 atoms, 3 bands, 700 irreducible k-points): 22 s on 4 vCPUs (AMD EPYC).", "Together these used 15 vCPU-minutes."]}}